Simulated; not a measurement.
{"formula": "SrScSn", "space_group": "P4/nmm", "property": "Bader charges", "method": {"name": "r²SCAN, with Bader's analysis of the density", "program": "our DFT code", "known_error": "In our tests on over 100 crystals, our DFT code's and VASP's mean charges of an element differed by 0.01 e in the median, and by about 0.3 e at most, in perchlorates, where our DFT code's match a calculation with all the electrons."}, "notes": ["A Bader charge is not an oxidation state: in a salt it's usually smaller, and in an alloy it also counts how the atoms share the space.", "Our own script averages the atoms' charges, and gives any maximum of the density on a bond between two like atoms of a non-metal or metalloid to those atoms.", "Electrons between the atoms, as in an electride, count as an atom's unless the density has a maximum there.", "The values leave out spin–orbit coupling.", "The remaining notes are on the crystal's structure and ground state.", "r²SCAN can give a metal moments that are too large, or that the real one lacks, and can choose the wrong order."], "caution": "The crystal's structure or ground state is in some doubt; see the notes after the results.", "structure": {"origin_choice": 2, "cell": {"a": 4.756, "c": 8.34}, "sites": [["Sr", "2c", 0.25, 0.25, 0.347], ["Sc", "2a", 0.75, 0.25, 0], ["Sn", "2c", 0.25, 0.25, 0.7737]], "relaxed_in": "r²SCAN", "starting_structure": "a calculated one from the Alexandria database"}, "values": {"mean_charges_e": {"Sr": 1.32, "Sc": 1.25, "Sn": -2.57}, "mean_basin_volumes_Å3": {"Sr": 23.2, "Sc": 15.8, "Sn": 55.3}}, "ground_state": {"method": "r²SCAN", "program": "our DFT code", "energy_above_hull_meV_per_atom": 0, "magnetic_order": "ferromagnetic", "kind_of_order_is_decided_in_this_method": false}, "notes_on_the_results": {"notes": ["The remaining notes are on the crystal's structure and ground state.", "The magnetic order is undecided, since the lowest states are too close to rank with confidence."]}, "run_times": {"this_property": ["Our DFT code, r²SCAN single point with Bader charges (6 atoms, 512 k-points, spin-polarised): 41 s on 4 vCPUs (AMD EPYC)."]}}